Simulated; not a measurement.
{"series": "The ions of Ir(NH2)X, in the gas", "what_changes": "the ligand X", "about": "These values are gathered from the members' own records, and the series may have further members that aren't given here. A pair of members is compared in the methods that have both. The methods disagree on it if two put it in opposite orders, each by more than any stated margin, and it's otherwise too close to tell if one is within that margin. Signs are counted likewise. A percentage is null where the mean size is within the margin. Agreement between methods doesn't show that they're right.", "quantities": [{"quantity": "the vertical ionisation energy, in eV", "methods_and_checks": ["Single points in PySCF, in a triple-zeta basis with diffuse functions (quadruple zeta for CCSD(T)), on ωB97X-D3(BJ) structures, with a shared spin–orbit shift and, unless the value is vertical, zero-point energy. A member may never have been made. The check that follows covers only the members that are marked as within it. On 24 measured vertical ionisation energies of transition metals' compounds (d⁰ and d¹⁰ halides and oxides, metallocenes and two carbonyls), ωB97M-V is off by a mean of 0.22 eV (2.3%), which passes the limit of 5% that was set beforehand, as do its trends."], "members": [{"member": "IrF(NH2) (X = F)", "note": "In the reference determinant of CCSD(T), IrF(NH2)⁺ at the neutral's structure is a mixture of spins (⟨S²⟩ is 2.23, against 2.00 for a pure triplet), which makes CCSD(T) and B2GP-PLYP-D3(BJ) less sure. The quartet of IrF(NH2) lies too close to its doublet to be sure of its spin. Its own record has more doubts.", "ωB97M-V": 9.05, "PBE0-D3(BJ)": 9.0, "r²SCAN-D4": 9.07, "B2GP-PLYP-D3(BJ)": 9.35, "CCSD(T)": 9.15}, {"member": "IrCl(NH2) (X = Cl)", "note": "In the reference determinant of CCSD(T), IrCl(NH2)⁺ at the neutral's structure is a mixture of spins (⟨S²⟩ is 2.21, against 2.00 for a pure triplet), which makes CCSD(T) and B2GP-PLYP-D3(BJ) less sure. The quartet of IrCl(NH2) lies too close to its doublet to be sure of its spin. Its own record has more doubts.", "ωB97M-V": 8.91, "PBE0-D3(BJ)": 8.8, "r²SCAN-D4": 8.81, "B2GP-PLYP-D3(BJ)": 9.15, "CCSD(T)": 8.95}, {"member": "Ir(NH2)2 (X = NH2, amido)", "ωB97M-V": 8.19, "PBE0-D3(BJ)": 8.01, "r²SCAN-D4": 7.96, "B2GP-PLYP-D3(BJ)": 8.1, "CCSD(T)": 8.07}], "agreement": {"margin": 0.05, "all methods": {"on_each_member's_sign": {"agree": 3, "disagree": 0}, "on_each_pair's_order": {"agree": 3, "disagree": 0}}, "PBE0-D3(BJ) against ωB97M-V": {"on_each_member's_sign": {"agree": 3, "disagree": 0}, "on_each_pair's_order": {"agree": 3, "disagree": 0}, "mean_difference": -0.113, "mean_absolute_difference_as_percent_of_the_mean_size": 1.3, "mean_absolute_difference_in_changes_between_members_as_percent_of_their_mean_size": 15.1}, "r²SCAN-D4 against ωB97M-V": {"on_each_member's_sign": {"agree": 3, "disagree": 0}, "on_each_pair's_order": {"agree": 3, "disagree": 0}, "mean_difference": -0.103, "mean_absolute_difference_as_percent_of_the_mean_size": 1.3, "mean_absolute_difference_in_changes_between_members_as_percent_of_their_mean_size": 29.1}, "B2GP-PLYP-D3(BJ) against ωB97M-V": {"on_each_member's_sign": {"agree": 3, "disagree": 0}, "on_each_pair's_order": {"agree": 3, "disagree": 0}, "mean_difference": 0.15, "mean_absolute_difference_as_percent_of_the_mean_size": 2.4, "mean_absolute_difference_in_changes_between_members_as_percent_of_their_mean_size": 45.3}, "CCSD(T) against ωB97M-V": {"on_each_member's_sign": {"agree": 3, "disagree": 0}, "on_each_pair's_order": {"agree": 3, "disagree": 0}, "mean_difference": 0.00667, "mean_absolute_difference_as_percent_of_the_mean_size": 1.0, "mean_absolute_difference_in_changes_between_members_as_percent_of_their_mean_size": 25.6}}}, {"quantity": "the adiabatic ionisation energy, in eV", "methods_and_checks": ["Single points in PySCF, in a triple-zeta basis with diffuse functions (quadruple zeta for CCSD(T)), on ωB97X-D3(BJ) structures, with a shared spin–orbit shift and, unless the value is vertical, zero-point energy. A member may never have been made. Each ion has the lowest form that any start reached. Other isomers weren't searched for, and may lie lower. The check that follows covers only the members that are marked as within it. On 23 measured adiabatic ionisation energies of transition metals' compounds (small oxides, carbonyls, Cp compounds and three monofluorides), ωB97M-V is off by a mean of 0.22 eV (2.9%), which passes the limit of 5% that was set beforehand, as do its trends."], "members": [{"member": "IrF(NH2) (X = F)", "note": "The quartet of IrF(NH2) lies too close to its doublet to be sure of its spin. In the reference determinant of B2GP-PLYP-D3(BJ), IrF(NH2) is a mixture of spins (⟨S²⟩ is 1.01, against 0.75 for a pure doublet), which makes B2GP-PLYP-D3(BJ) less sure. Its own record has more doubts.", "ωB97M-V": 9.04, "PBE0-D3(BJ)": 8.98, "r²SCAN-D4": 9.06, "B2GP-PLYP-D3(BJ)": 9.3, "CCSD(T)": 9.15}, {"member": "IrCl(NH2) (X = Cl)", "note": "The quartet of IrCl(NH2) lies too close to its doublet to be sure of its spin. In the reference determinant of CCSD(T), IrCl(NH2) is a mixture of spins (⟨S²⟩ is 0.91, against 0.75 for a pure doublet), which makes CCSD(T) and B2GP-PLYP-D3(BJ) less sure.", "ωB97M-V": 8.81, "PBE0-D3(BJ)": 8.65, "r²SCAN-D4": 8.62, "B2GP-PLYP-D3(BJ)": 8.68, "CCSD(T)": 8.81}, {"member": "Ir(NH2)2 (X = NH2, amido)", "note": "The singlet of Ir(NH2)2⁺ lies too close to its triplet to be sure of its spin.", "ωB97M-V": 8.03, "PBE0-D3(BJ)": 7.9, "r²SCAN-D4": 7.87, "B2GP-PLYP-D3(BJ)": 7.98, "CCSD(T)": 8.09}], "agreement": {"margin": 0.05, "all methods": {"on_each_member's_sign": {"agree": 3, "disagree": 0}, "on_each_pair's_order": {"agree": 3, "disagree": 0}}, "PBE0-D3(BJ) against ωB97M-V": {"on_each_member's_sign": {"agree": 3, "disagree": 0}, "on_each_pair's_order": {"agree": 3, "disagree": 0}, "mean_difference": -0.117, "mean_absolute_difference_as_percent_of_the_mean_size": 1.4, "mean_absolute_difference_in_changes_between_members_as_percent_of_their_mean_size": 9.9}, "r²SCAN-D4 against ωB97M-V": {"on_each_member's_sign": {"agree": 3, "disagree": 0}, "on_each_pair's_order": {"agree": 3, "disagree": 0}, "mean_difference": -0.11, "mean_absolute_difference_as_percent_of_the_mean_size": 1.4, "mean_absolute_difference_in_changes_between_members_as_percent_of_their_mean_size": 20.8}, "B2GP-PLYP-D3(BJ) against ωB97M-V": {"on_each_member's_sign": {"agree": 3, "disagree": 0}, "on_each_pair's_order": {"agree": 3, "disagree": 0}, "mean_difference": 0.0267, "mean_absolute_difference_as_percent_of_the_mean_size": 1.7, "mean_absolute_difference_in_changes_between_members_as_percent_of_their_mean_size": 38.6}, "CCSD(T) against ωB97M-V": {"on_each_member's_sign": {"agree": 3, "disagree": 0}, "on_each_pair's_order": {"agree": 3, "disagree": 0}, "mean_difference": 0.0567, "mean_absolute_difference_as_percent_of_the_mean_size": 0.7, "mean_absolute_difference_in_changes_between_members_as_percent_of_their_mean_size": 10.9}}}, {"quantity": "the adiabatic electron affinity, in eV", "methods_and_checks": ["Single points in PySCF, in a triple-zeta basis with diffuse functions (quadruple zeta for CCSD(T)), on ωB97X-D3(BJ) structures, with a shared spin–orbit shift and, unless the value is vertical, zero-point energy. A member may never have been made. Each ion has the lowest form that any start reached. Other isomers weren't searched for, and may lie lower. The check that follows covers only the members that are marked as within it. On 36 measured adiabatic electron affinities of transition metals' compounds (mostly oxides and carbonyls, with only two halides), ωB97M-V is off by a mean of 0.20 eV (9.8%), which passes the limit of 12% that was set beforehand, as do its trends."], "members": [{"member": "IrF(NH2) (X = F)", "note": "The quartet of IrF(NH2) lies too close to its doublet to be sure of its spin. In the reference determinant of B2GP-PLYP-D3(BJ), IrF(NH2) is a mixture of spins (⟨S²⟩ is 1.01, against 0.75 for a pure doublet), which makes B2GP-PLYP-D3(BJ) less sure.", "ωB97M-V": 1.9, "PBE0-D3(BJ)": 1.83, "r²SCAN-D4": 1.76, "B2GP-PLYP-D3(BJ)": 1.93, "CCSD(T)": 1.92}, {"member": "IrCl(NH2) (X = Cl)", "note": "The quartet of IrCl(NH2) lies too close to its doublet to be sure of its spin. In the reference determinant of CCSD(T), IrCl(NH2) is a mixture of spins (⟨S²⟩ is 0.91, against 0.75 for a pure doublet), which makes CCSD(T) and B2GP-PLYP-D3(BJ) less sure.", "ωB97M-V": 2.27, "PBE0-D3(BJ)": 2.14, "r²SCAN-D4": 2.03, "B2GP-PLYP-D3(BJ)": 2.29, "CCSD(T)": 2.21}, {"member": "Ir(NH2)2 (X = NH2, amido)", "note": "In B2GP-PLYP-D3(BJ) the vertical affinity is above the adiabatic one, by up to 0.14 eV in electronic energy, which a method's own lowest structures and states couldn't give. These are single points on ωB97X-D3(BJ)'s, so at least one of the two values is poor there. In the reference determinant of CCSD(T), Ir(NH2)2⁻ is a mixture of spins (⟨S²⟩ is 0.29, against 0.00 for a pure singlet), which makes CCSD(T) and B2GP-PLYP-D3(BJ) less sure.", "ωB97M-V": 1.08, "PBE0-D3(BJ)": 1.07, "r²SCAN-D4": 1.04, "B2GP-PLYP-D3(BJ)": 1.13, "CCSD(T)": 1.28}], "agreement": {"margin": 0.05, "all methods": {"on_each_member's_sign": {"agree": 3, "disagree": 0}, "on_each_pair's_order": {"agree": 3, "disagree": 0}}, "PBE0-D3(BJ) against ωB97M-V": {"on_each_member's_sign": {"agree": 3, "disagree": 0}, "on_each_pair's_order": {"agree": 3, "disagree": 0}, "mean_difference": -0.07, "mean_absolute_difference_as_percent_of_the_mean_size": 4.0, "mean_absolute_difference_in_changes_between_members_as_percent_of_their_mean_size": 10.1}, "r²SCAN-D4 against ωB97M-V": {"on_each_member's_sign": {"agree": 3, "disagree": 0}, "on_each_pair's_order": {"agree": 3, "disagree": 0}, "mean_difference": -0.14, "mean_absolute_difference_as_percent_of_the_mean_size": 8.0, "mean_absolute_difference_in_changes_between_members_as_percent_of_their_mean_size": 16.8}, "B2GP-PLYP-D3(BJ) against ωB97M-V": {"on_each_member's_sign": {"agree": 3, "disagree": 0}, "on_each_pair's_order": {"agree": 3, "disagree": 0}, "mean_difference": 0.0333, "mean_absolute_difference_as_percent_of_the_mean_size": 1.9, "mean_absolute_difference_in_changes_between_members_as_percent_of_their_mean_size": 2.5}, "CCSD(T) against ωB97M-V": {"on_each_member's_sign": {"agree": 3, "disagree": 0}, "on_each_pair's_order": {"agree": 3, "disagree": 0}, "mean_difference": 0.0533, "mean_absolute_difference_as_percent_of_the_mean_size": 5.3, "mean_absolute_difference_in_changes_between_members_as_percent_of_their_mean_size": 21.8}}}, {"quantity": "the peak of the total cross section for ionisation by electrons, in Å²", "methods_and_checks": ["The binary-encounter-Bethe (BEB) model, on PySCF's Hartree–Fock orbitals with its threshold moved to DFT's ionisation energy, or on G₀W₀'s levels from ωB97X-D3(BJ). Both have core potentials beyond Ne. On 1 measured peak cross section of a transition metal's compound, BEB on Hartree–Fock's levels is off by 0.30 Å² (2.0%), but that is too few to judge."], "members": [{"member": "IrF(NH2) (X = F)", "note": "The quartet of IrF(NH2) lies too close to its doublet to be sure of its spin. In the reference determinant of B2GP-PLYP-D3(BJ), IrF(NH2) is a mixture of spins (⟨S²⟩ is 1.01, against 0.75 for a pure doublet), which makes B2GP-PLYP-D3(BJ) less sure.", "BEB on Hartree–Fock's levels": 8.76, "BEB on G₀W₀'s levels": 10.7}, {"member": "IrCl(NH2) (X = Cl)", "note": "The quartet of IrCl(NH2) lies too close to its doublet to be sure of its spin. In the reference determinant of CCSD(T), IrCl(NH2) is a mixture of spins (⟨S²⟩ is 0.91, against 0.75 for a pure doublet), which makes CCSD(T) and B2GP-PLYP-D3(BJ) less sure.", "BEB on Hartree–Fock's levels": 11.5, "BEB on G₀W₀'s levels": 13.4}, {"member": "Ir(NH2)2 (X = NH2, amido)", "BEB on Hartree–Fock's levels": 11.3, "BEB on G₀W₀'s levels": 13.6}], "agreement": {"BEB on G₀W₀'s levels against BEB on Hartree–Fock's levels": {"on_each_member's_sign": {"agree": 3, "disagree": 0}, "on_each_pair's_order": {"agree": 2, "disagree": 1}, "mean_difference": 2.05, "mean_absolute_difference_as_percent_of_the_mean_size": 19.5, "mean_absolute_difference_in_changes_between_members_as_percent_of_their_mean_size": 14.6}}}, {"quantity": "the mean static electronic polarisability, in Å³", "methods_and_checks": ["ωB97M-V without its VV10 term, in PySCF, with all electrons in x2c-TZVPPall and diffuse functions. The polarisability is the electronic part alone, from the dipole in small static fields. The check that follows covers only the members that are marked as within it. On 16 measured polarisabilities (of hydrides, halides, three metallocenes and OsO4), ωB97M-V is off by a mean of 0.31 Å³ (3.6%), which passes the limit of 6% that was set beforehand, as do its trends."], "members": [{"member": "IrF(NH2) (X = F)", "note": "The quartet of IrF(NH2) lies too close to its doublet to be sure of its spin. In the reference determinant of B2GP-PLYP-D3(BJ), IrF(NH2) is a mixture of spins (⟨S²⟩ is 1.01, against 0.75 for a pure doublet), which makes B2GP-PLYP-D3(BJ) less sure.", "ωB97M-V": 7.48}, {"member": "IrCl(NH2) (X = Cl)", "note": "The quartet of IrCl(NH2) lies too close to its doublet to be sure of its spin. In the reference determinant of CCSD(T), IrCl(NH2) is a mixture of spins (⟨S²⟩ is 0.91, against 0.75 for a pure doublet), which makes CCSD(T) and B2GP-PLYP-D3(BJ) less sure.", "ωB97M-V": 9.97}, {"member": "Ir(NH2)2 (X = NH2, amido)", "ωB97M-V": 9.59}]}]}